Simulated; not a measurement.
{"material": "amorphous Si₅₀La₃₃Ti₁₇ oxide", "nominal_atomic_percent": {"La": 11.64, "O": 64.73, "Si": 17.64, "Ti": 6.0}, "how_its_cells_were_made": "The learned potential PET-MAD-S 1.6 cooled 6 melts of about 102 atoms (starting temperature 3600 to 4100 K) at 80 to 91 K/ps, with its pressure corrected to DFT's, to 45% of their starting temperature, and then to 300 K in a few ps. VASP, in r²SCAN+rVV10 without spin, then relaxed each glass's atoms and volume at 0 K. Springs kept the hot anions from pairing. So fast a quench leaves more disorder than a real glass has, and the composition may really crystallise or unmix.", "cells": 6, "density": {"method": "The volume that VASP's r²SCAN+rVV10 gave after the learned potential's quench.", "known_error": "It was 4% from the measured density (root mean square) in 45 oxide glasses and dense films.", "g_per_cm3": 4.13}, "thermal_conductivity": {"method": "Calculated by the harmonic theory of Allen and Feldman, in r²SCAN+rVV10 without spin, by our plane-wave PAW DFT code. That relaxed each cell's atoms again at its volume, to 0.003 eV/Å, and found its force constants by perturbation theory, at 500 eV and Γ. They were interpolated to 4×4×4 wavevectors, with the long-ranged forces of the Born charges. A mode's diffusivity sums its couplings to the others by the heat flux, and we gave that sum's delta function a Gaussian's standard deviation of 1.2 meV, which is four spacings of the lower half of the modes. The modes have Bose–Einstein statistics, and the structure is frozen at every temperature. Anharmonicity, the long free paths of sound waves, any electrons' heat and a film's interfaces are left out.", "known_error": "It usually reads low, and it failed its check on films. For about 55 bulk oxide glasses at room temperature, it gave a median 0.8 of the measured value, and 0.65 to 1.1 for eight in ten. About a quarter of those were measured as diffusivities, which we multiplied by our own heat capacities. For 19 oxide and nitride films the median was 0.8 too, but that range was 0.5 to 1.6, and it predicted the changes between one laboratory's films no better than assuming none. In–Zn and In–Ga–Zn oxides read 0.45 to 0.75, and no oxide of Hf or Zr could be checked. Other temperatures are nearly unchecked, and the cold values can be much lower still, as Si₃N₄'s was at 100 K.", "numerical_tests": "In tests on three to fourteen oxide cells each, other k-points, a higher cutoff or HSE06 moved the value at 300 K by under 2%. Twice the atoms moved Al₂O₃'s by 2%, and SiO₂'s by −1 ± 8%. VASP's force constants, with our own sum, agreed within 3% in two cells.", "cautions": ["Some of these results are doubtful; see the notes after them."], "at_300_k_w_per_m_k": 0.68, "its_standard_error_over_the_cells": 0.009, "by_cell_at_300_k_w_per_m_k": {"1": 0.644, "2": 0.667, "3": 0.706, "4": 0.696, "5": 0.683, "6": 0.685}, "thermal_diffusivity_at_300_k_mm2_per_s": 0.332, "by_temperature_w_per_m_k": {"100 K": 0.364, "150 K": 0.488, "200 K": 0.574, "250 K": 0.635, "300 K": 0.68, "400 K": 0.74, "500 K": 0.777, "600 K": 0.8}, "notes_on_the_results": {"cautions": ["In cells 2 and 6, some interpolated modes away from Γ are imaginary, and are left out."]}}, "minimum_thermal_conductivity": {"method": "Cahill and Pohl's formula, for comparison, with the speeds of sound from Voigt's averages of VASP's r²SCAN+rVV10 elastic constants. For those a learned potential proposed how the ions follow a strain.", "known_error": "For about 75 oxides and nitrides, the value at 300 K was a median 1.0 times the measured one, and 0.7 to 1.6 for eight in ten. Such cells' Young's moduli average about a fifth under the measured ones, so the speeds are probably a tenth low.", "longitudinal_and_transverse_speeds_km_per_s": [5.03, 2.69], "at_300_k_w_per_m_k": 0.9, "at_high_temperature_w_per_m_k": 1.0}, "thermodynamics": {"method": "Our harmonic sums over the same r²SCAN+rVV10 modes of our DFT code, at constant volume.", "known_error": "They weren't checked against measurements. They leave out anharmonicity, expansion, the glass transition and the configurational entropy.", "heat_capacity_j_per_g_k": {"100 K": 0.21, "150 K": 0.309, "200 K": 0.386, "250 K": 0.447, "300 K": 0.496, "400 K": 0.565, "500 K": 0.609, "600 K": 0.638}, "vibrational_entropy_at_300_k_j_per_k_and_mole_of_atoms": 18.3, "zero_point_energy_mev_per_atom": 83.2}, "vibrations": {"method": "Our sums over the same harmonic r²SCAN+rVV10 modes and Allen–Feldman diffusivities of our DFT code, with the cells pooled. A participation ratio is 1 where all atoms share a mode's energy equally.", "known_error": "They weren't checked against measurements. In four cells of various glasses, VASP's wavenumbers agreed within about 5 cm⁻¹ (root mean square). So small a cell describes the lowest band poorly, and overstates a localised mode's participation ratio.", "columns": ["per cent of the modes", "their mean diffusivity in mm²/s", "per cent of the conductivity at 300 K", "their mean participation ratio at Γ", "per cent of the infrared intensity at Γ, by the Born charges of every cell"], "by_wavenumber_per_cm": {"0 to 100": [9.3, 0.576, 23.3, 0.2, 1.1], "100 to 200": [16.9, 0.39, 27.8, 0.37, 6.0], "200 to 300": [14.5, 0.305, 17.3, 0.42, 6.4], "300 to 400": [13.0, 0.28, 12.7, 0.38, 9.6], "400 to 500": [11.6, 0.29, 10.2, 0.39, 11.8], "500 to 600": [7.0, 0.212, 3.9, 0.31, 5.5], "600 to 700": [4.4, 0.138, 1.3, 0.19, 6.6], "700 to 800": [4.5, 0.123, 0.9, 0.16, 7.1], "800 to 900": [4.4, 0.099, 0.5, 0.11, 11.7], "900 to 1000": [7.5, 0.163, 1.2, 0.16, 19.1], "1000 to 1100": [5.4, 0.2, 0.8, 0.14, 11.0], "1100 to 1200": [1.5, 0.164, 0.1, 0.05, 3.9], "1200 to 1300": [0.1, 0.068, 0.0, 0.02, 0.2]}}, "dielectric_response": {"method": "Perturbation theory in r²SCAN+rVV10 by our DFT code, on a shifted 2×2×2 mesh, with the ions' part from the harmonic modes at Γ. One soft mode can dominate that part in a cell, so these are medians over every cell.", "known_error": "These weren't themselves checked against measurements. In 356 oxide cells both constants were a median 2% above those of a method in VASP, whose static constant erred by about 25% against measured oxides. That one was 1.6 to 1.8 times too high for five of nine films with much La or Zr, and only 0.4 to 0.6 of the four highest measured constants, those of Nb₂O₅, SrTa₂O₆, LaLuO₃ and a bismuth borate.", "electronic_dielectric_constant": 3.3, "static_dielectric_constant": 12.7, "mean_born_charges_e": {"La": 4.08, "O": -2.03, "Si": 3.36, "Ti": 4.17}}, "run_times": ["r²SCAN+rVV10 relaxation, perturbation theory with a field and Allen–Feldman sums in our DFT code, 6 runs (102 atoms): 544 to 1,047 s each on 16 vCPUs (AMD EPYC, Intel Xeon)."]}